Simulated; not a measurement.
{"formula": "NbV2Pt8", "space_group": "C2/m", "property": "Bader charges", "method": {"name": "r²SCAN, with Bader's analysis of the density", "program": "our DFT code", "known_error": "In our tests on over 100 crystals, our DFT code's and VASP's mean charges of an element differed by 0.01 e in the median, and by about 0.3 e at most, in perchlorates, where our DFT code's match a calculation with all the electrons."}, "notes": ["Sites are numbered by element in the order of the structure's list, and are given only where an element's atoms differ by 0.05 e or more.", "A Bader charge is not an oxidation state: in a salt it's usually smaller, and in an alloy it also counts how the atoms share the space.", "Our own script averages the atoms' charges, and gives any maximum of the density on a bond between two like atoms of a non-metal or metalloid to those atoms.", "Electrons between the atoms, as in an electride, count as an atom's unless the density has a maximum there.", "The values leave out spin–orbit coupling.", "The remaining notes are on the crystal's structure and ground state.", "r²SCAN can give a metal moments that are too large, or that the real one lacks, and can choose the wrong order."], "caution": "The crystal's structure or ground state is in some doubt; see the notes after the results.", "values": {"mean_charges_e": {"Nb": 1.71, "V": 1.37, "Pt": -0.56}, "charges_of_unlike_sites_e": {"Pt1": -0.63, "Pt2": -0.51, "Pt3": -0.62, "Pt4": -0.47}, "mean_basin_volumes_Å3": {"Nb": 11.5, "V": 9.2, "Pt": 17.0}}, "structure": {"cell": {"a": 14.127, "b": 3.919, "c": 6.263, "beta": 106.81}, "sites": [["Nb", "2a", 0, 0, 0], ["V", "4i", 0.2794, 0, 0.3572], ["Pt", "4i", 0.1032, 0, 0.4524], ["Pt", "4i", 0.1823, 0, 0.9164], ["Pt", "4i", 0.3593, 0, 0.8077], ["Pt", "4i", 0.4548, 0, 0.2713]], "relaxed_in": "r²SCAN", "starting_structure": "a calculated one from the Alexandria database"}, "ground_state": {"method": "r²SCAN", "program": "our DFT code", "energy_above_hull_meV_per_atom": 36, "magnetic_order": "antiferromagnetic", "kind_of_order_is_decided_in_this_method": false}, "notes_on_the_results": {"notes": ["The remaining notes are on the crystal's structure and ground state.", "The magnetic order is undecided, since the lowest states are too close to rank with confidence."]}, "run_times": {"this_property": ["Our DFT code, r²SCAN single point with Bader charges (22 atoms, 300 k-points, spin-polarised): 2.4 min on 16 vCPUs (AMD EPYC)."]}}